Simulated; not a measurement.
{"material": "amorphous ScYO₃ on monolayer WSe₂", "family": "amorphous insulators on monolayer channels", "design": {"channel": "WSe2", "host": "Sc", "guest": "Y", "share": 0.5, "nitrogen": 0}, "what": "one periodic stack of amorphous ScYO₃ and monolayer WSe₂, with two interfaces", "formula": "Sc24W12Y24H8O76Se24", "method": "A stack is periodic, with one perfect trigonal prismatic sheet of 12 formula units between the two faces of a film of the insulator. The film was melted and quenched alone by the learned potential PET-MAD, with every mass set to 25 u, and four hydrogens on each face, which extra anions balance (two H₂O in an oxide). Restraints kept it within 21 Å, the anions apart, and each hydrogen on an anion near its face. That potential, with D3's dispersion, laid the sheet on the film and set the stack's height. Then r²SCAN+rVV10 relaxed its atoms for up to about eight steps at Γ, and r²SCAN at one other k-point lined up the sheet and the film's middle by the potentials at their atoms. The insulator's edges are medians over 6 cells of the glass alone, which PET-MAD quenched and r²SCAN relaxed. They are from PBE0 with 1/ε∞ of exact exchange, in one snapshot of PET-MAD's zero-point and 300 K vibrations. The sheet is cut from the 2H crystal, as r²SCAN+rVV10 relaxes that. Its edges are the free sheet's in HSE06, each moved as spin–orbit coupling moves r²SCAN's. The code is our DFT code, but for the crystal, the spin–orbit shifts and the glass's ε∞, which are VASP's.", "check_against_measurements": {"summary": "This method failed its check, against 20 barriers for holes by photoemission on MoS₂ and WS₂ of one or more layers. A change of insulator was 1.31 eV off (root mean square), where 0.5 was allowed and predicting no change gives 1.28. The values were 1.0 eV off, and the worst, one each of TiO₂ and ZnO, 2.5 eV. Three changes of channel on silica were 0.95 eV off, against 0.57. Six conduction edges by internal photoemission were from 0.4 eV too low to 1.4 eV too high. These figures are from before hydrogen was tethered to the anions in the melt. The channel's gap, which the barrier for electrons subtracts, is unchecked, as are the density, the permittivity and the bonds.", "properties": {}}, "caveats": ["The barriers rest on the dipoles of the film's faces, which the potential and the assumed amount of hydrogen set, and the standard errors leave that out. The potential feels no long-range field, and nothing keeps a film unpolarised. So a stack's barriers are for the film's middle, between faces whose own can differ by 2 eV. An insulator that is grown on a sheet may meet it quite differently, and its screening of the sheet's gap isn't included.", "A stack has a gap if r²SCAN gives it over 0.3 eV at its one k-point. The others are averaged in, and the mean is unsound if they are the majority.", "By our own rule, a cell is partly crystallised if its cations' strongest Bragg peak is over half a perfect crystal's. Glassy ones have 0.15 to 0.4 of it, and some lie between.", "The hybrid's gaps of these glasses can miss those of real films by about 2 eV either way. Silica's is 9.9 eV against a measured 8.9 (Afanas'ev and Stesmans, 2000).", "The quick quench leaves defects in some films, such as molecules of water, or silicon with under four anions."], "this_stack": {"electron_barrier_ev": 2.67, "hole_barrier_ev": 1.445, "r2scan_gap_at_one_k_point_ev": 1.903}, "mean_of_all_stacks": {"electron_barrier_ev": 2.62, "hole_barrier_ev": 1.496, "percent_with_a_gap": 100.0}, "partly_crystallised": false, "strongest_bragg_peak_of_the_cations": 0.303, "closest_pair_across_without_hydrogen": {"atoms": "Se–O", "angstrom": 3.0}, "hydrogens_on_no_anion": 0, "oxygens_with_two_or_more_hydrogens": 0, "quench_ps": 15.0, "structure_from_learned_potential": {"lattice_angstrom": [[11.424, 0.0, 0.0], [-5.712, 9.894, 0.0], [0.0, 0.0, 24.625]], "sites_fractional": [["W", 0.1506, 0.6963, 0.0669], ["Se", 0.817, 0.3627, 0.0003], ["Se", 0.815, 0.3602, 0.133], ["W", 0.3151, 0.0281, 0.0664], ["Se", 0.9816, 0.6968, 0.0014], ["Se", 0.9826, 0.6961, 0.1346], ["W", 0.1477, 0.194, 0.0652], ["Se", 0.8172, 0.8631, 0.9993], ["Se", 0.8146, 0.8627, 0.1346], ["W", 0.3169, 0.5322, 0.0645], ["Se", 0.9816, 0.1948, 0.9983], ["Se", 0.9838, 0.1958, 0.1338], ["W", 0.4825, 0.862, 0.066], ["Se", 0.1481, 0.5299, 0.9982], ["Se", 0.1514, 0.5293, 0.1333], ["W", 0.4841, 0.3639, 0.065], ["Se", 0.1484, 0.0269, 0.9987], ["Se", 0.1503, 0.0309, 0.1344], ["W", 0.6489, 0.6968, 0.0664], ["Se", 0.3156, 0.362, 0.9977], ["Se", 0.3158, 0.3649, 0.1298], ["W", 0.8157, 0.0291, 0.0666], ["Se", 0.4845, 0.6976, 0.9971], ["Se", 0.4815, 0.6952, 0.1339], ["W", 0.648, 0.1938, 0.0661], ["Se", 0.3154, 0.8621, 0.9988], ["Se", 0.3169, 0.8627, 0.1342], ["W", 0.8146, 0.5292, 0.0674], ["Se", 0.4819, 0.1944, 0.9984], ["Se", 0.4822, 0.197, 0.1329], ["W", 0.9826, 0.8643, 0.0677], ["Se", 0.6514, 0.5316, 0.9989], ["Se", 0.6475, 0.529, 0.1341], ["W", 0.9844, 0.3621, 0.0662], ["Se", 0.6496, 0.0288, 0.9985], ["Se", 0.6483, 0.0281, 0.1339], ["O", 0.3314, 0.0893, 0.6842], ["Sc", 0.3681, 0.3755, 0.4271], ["Sc", 0.4707, 0.2724, 0.6525], ["Y", 0.1699, 0.1585, 0.5097], ["O", 0.9932, 0.9582, 0.4902], ["Y", 0.1869, 0.5422, 0.5119], ["O", 0.9668, 0.4029, 0.579], ["O", 0.5243, 0.369, 0.5746], ["O", 0.6012, 0.8558, 0.2874], ["O", 0.3916, 0.7448, 0.4937], ["Y", 0.6948, 0.5258, 0.5037], ["O", 0.0761, 0.3956, 0.6838], ["O", 0.2915, 0.5464, 0.2782], ["Y", 0.2518, 0.4678, 0.7381], ["O", 0.9257, 0.5538, 0.6761], ["Y", 0.3527, 0.0463, 0.4251], ["O", 0.3802, 0.3474, 0.7167], ["O", 0.222, 0.8379, 0.4473], ["Y", 0.1162, 0.5949, 0.6386], ["O", 0.853, 0.959, 0.3715], ["O", 0.5554, 0.1763, 0.6086], ["O", 0.204, 0.8303, 0.7636], ["Y", 0.8694, 0.6438, 0.2928], ["O", 0.3885, 0.2304, 0.4719], ["Y", 0.4769, 0.2761, 0.299], ["O", 0.7675, 0.1571, 0.3214], ["Sc", 0.3573, 0.7782, 0.4143], ["O", 0.9336, 0.8557, 0.2615], ["O", 0.048, 0.3651, 0.3205], ["Sc", 0.7133, 0.6929, 0.6163], ["O", 0.3578, 0.8017, 0.8544], ["Y", 0.8492, 0.9925, 0.5493], ["Sc", 0.8805, 0.9497, 0.6761], ["O", 0.2206, 0.9931, 0.5533], ["O", 0.5018, 0.0976, 0.2631], ["O", 0.3407, 0.476, 0.4922], ["Sc", 0.5298, 0.6725, 0.4738], ["O", 0.0884, 0.1457, 0.3111], ["O", 0.3302, 0.2831, 0.2448], ["O", 0.0374, 0.6511, 0.8814], ["O", 0.244, 0.5557, 0.8144], ["Y", 0.4014, 0.4653, 0.5795], ["O", 0.6502, 0.8848, 0.8266], ["O", 0.6744, 0.4149, 0.7858], ["O", 0.8234, 0.2459, 0.7769], ["O", 0.5531, 0.0947, 0.8296], ["Sc", 0.8146, 0.4014, 0.7364], ["O", 0.9858, 0.805, 0.3702], ["O", 0.9366, 0.5308, 0.346], ["Sc", 0.5511, 0.2562, 0.8327], ["O", 0.1295, 0.7662, 0.2819], ["O", 0.6025, 0.6375, 0.5453], ["Sc", 0.1654, 0.6776, 0.8171], ["O", 0.4897, 0.7176, 0.3975], ["Sc", 0.6652, 0.0442, 0.7844], ["O", 0.2046, 0.6412, 0.3763], ["O", 0.8185, 0.006, 0.7424], ["Sc", 0.8404, 0.354, 0.3062], ["O", 0.1644, 0.2427, 0.4275], ["O", 0.6476, 0.4073, 0.6805], ["O", 0.4727, 0.6372, 0.7507], ["O", 0.3278, 0.1044, 0.3458], ["O", 0.6993, 0.6798, 0.3114], ["Y", 0.3389, 0.878, 0.5476], ["O", 0.786, 0.2613, 0.6744], ["Sc", 0.8797, 0.2982, 0.5059], ["O", 0.9598, 0.4995, 0.2463], ["Y", 0.4907, 0.6356, 0.3206], ["Y", 0.1143, 0.9685, 0.3116], ["Y", 0.6596, 0.0669, 0.6336], ["O", 0.2839, 0.6797, 0.6967], ["O", 0.1176, 0.2464, 0.7571], ["O", 0.5422, 0.9588, 0.7178], ["Sc", 0.2158, 0.3414, 0.2954], ["Sc", 0.7901, 0.8769, 0.2979], ["Sc", 0.135, 0.5682, 0.3038], ["O", 0.4836, 0.0452, 0.4922], ["O", 0.8275, 0.1815, 0.4385], ["O", 0.4377, 0.882, 0.6215], ["Sc", 0.2302, 0.1645, 0.7445], ["O", 0.7001, 0.8716, 0.6252], ["Sc", 0.7751, 0.8274, 0.7892], ["Y", 0.5872, 0.5276, 0.7354], ["O", 0.6492, 0.6364, 0.8211], ["Y", 0.0118, 0.7889, 0.5431], ["O", 0.0667, 0.9939, 0.7048], ["Y", 0.9732, 0.1854, 0.3774], ["O", 0.5683, 0.5327, 0.4393], ["O", 0.0067, 0.4703, 0.4652], ["O", 0.5291, 0.5853, 0.6498], ["O", 0.7211, 0.3455, 0.5168], ["O", 0.885, 0.685, 0.4696], ["O", 0.922, 0.7952, 0.8067], ["Y", 0.7813, 0.4076, 0.6131], ["Y", 0.0288, 0.6492, 0.4169], ["Sc", 0.3281, 0.894, 0.6994], ["O", 0.9577, 0.5722, 0.7823], ["O", 0.3402, 0.1649, 0.8135], ["Sc", 0.9383, 0.2182, 0.7235], ["Y", 0.4964, 0.7575, 0.676], ["Sc", 0.5846, 0.0104, 0.3123], ["O", 0.3892, 0.4038, 0.3427], ["O", 0.8197, 0.6136, 0.5795], ["O", 0.491, 0.9728, 0.3864], ["Y", 0.4699, 0.6904, 0.8348], ["O", 0.6946, 0.4004, 0.2935], ["O", 0.9462, 0.894, 0.603], ["Sc", 0.1672, 0.0091, 0.6329], ["Sc", 0.8749, 0.8455, 0.4291], ["Sc", 0.527, 0.2159, 0.5327], ["O", 0.1426, 0.6919, 0.5533], ["O", 0.2352, 0.5035, 0.5941], ["O", 0.1536, 0.8265, 0.6513], ["O", 0.919, 0.1257, 0.6417], ["O", 0.7254, 0.0887, 0.5436], ["Y", 0.8253, 0.5894, 0.8433], ["O", 0.7166, 0.8617, 0.4765], ["Y", 0.6467, 0.0087, 0.4582], ["Sc", 0.0686, 0.3016, 0.6085], ["O", 0.6726, 0.3894, 0.8915], ["O", 0.7809, 0.7424, 0.7063], ["Y", 0.9998, 0.7548, 0.727], ["O", 0.2268, 0.2374, 0.5991], ["O", 0.0118, 0.2113, 0.5322], ["H", 0.3209, 0.2746, 0.2059], ["H", 0.1472, 0.7771, 0.2434], ["H", 0.5284, 0.1071, 0.2254], ["H", 0.9579, 0.4751, 0.2088], ["H", 0.6976, 0.358, 0.9232], ["H", 0.0769, 0.6979, 0.9147], ["H", 0.3088, 0.0715, 0.8222], ["H", 0.4107, 0.8998, 0.8522]]}, "structure_after_r2scan": {"lattice_angstrom": [[11.424, 0.0, 0.0], [-5.712, 9.894, 0.0], [0.0, 0.0, 24.625]], "sites_fractional": [["W", 0.1472, 0.7383, 0.0672], ["Se", 0.8172, 0.4064, 0.0008], ["Se", 0.8119, 0.4031, 0.1341], ["W", 0.3136, 0.071, 0.0676], ["Se", 0.9795, 0.7401, 0.0006], ["Se", 0.9809, 0.7378, 0.136], ["W", 0.1479, 0.239, 0.0673], ["Se", 0.815, 0.9056, 1.0], ["Se", 0.8132, 0.9053, 0.1361], ["W", 0.3152, 0.5732, 0.0662], ["Se", 0.9813, 0.2385, 0.9995], ["Se", 0.9817, 0.2388, 0.1357], ["W", 0.4809, 0.9049, 0.0667], ["Se", 0.1476, 0.5719, 0.9989], ["Se", 0.1506, 0.5734, 0.1348], ["W", 0.4811, 0.4056, 0.0669], ["Se", 0.1465, 0.0709, 0.0], ["Se", 0.1478, 0.0723, 0.1357], ["W", 0.6477, 0.7388, 0.0676], ["Se", 0.3143, 0.405, 0.9988], ["Se", 0.3151, 0.4085, 0.134], ["W", 0.8146, 0.0722, 0.0675], ["Se", 0.4827, 0.7393, 0.9985], ["Se", 0.4804, 0.7387, 0.1349], ["W", 0.6465, 0.2367, 0.0665], ["Se", 0.3136, 0.9051, 0.9991], ["Se", 0.3143, 0.9044, 0.1351], ["W", 0.8137, 0.5725, 0.0677], ["Se", 0.4786, 0.2369, 0.9994], ["Se", 0.4817, 0.2389, 0.1345], ["W", 0.9804, 0.9055, 0.0686], ["Se", 0.648, 0.5726, 0.9994], ["Se", 0.6466, 0.5715, 0.1356], ["W", 0.983, 0.4054, 0.0676], ["Se", 0.6482, 0.0713, 0.9987], ["Se", 0.6468, 0.071, 0.1348], ["O", 0.3298, 0.0744, 0.6835], ["Sc", 0.3713, 0.3629, 0.4259], ["Sc", 0.4702, 0.2583, 0.6515], ["Y", 0.1731, 0.1449, 0.509], ["O", 0.9953, 0.9449, 0.4904], ["Y", 0.1883, 0.5274, 0.5096], ["O", 0.9659, 0.3876, 0.5782], ["O", 0.5252, 0.3562, 0.5738], ["O", 0.6054, 0.8499, 0.287], ["O", 0.3913, 0.7319, 0.4926], ["Y", 0.6934, 0.5109, 0.5036], ["O", 0.0748, 0.3825, 0.6821], ["O", 0.2962, 0.5458, 0.2794], ["Y", 0.2498, 0.4543, 0.7364], ["O", 0.926, 0.5396, 0.6758], ["Y", 0.3615, 0.0399, 0.4225], ["O", 0.3799, 0.3331, 0.7156], ["O", 0.2262, 0.8331, 0.4437], ["Y", 0.1158, 0.5812, 0.6367], ["O", 0.8829, 0.9517, 0.3673], ["O", 0.5552, 0.1627, 0.6083], ["O", 0.2016, 0.8144, 0.7628], ["Y", 0.8726, 0.6348, 0.298], ["O", 0.3949, 0.2214, 0.4709], ["Y", 0.4773, 0.2705, 0.2972], ["O", 0.7737, 0.1456, 0.3201], ["Sc", 0.36, 0.7705, 0.414], ["O", 0.9395, 0.8461, 0.2626], ["O", 0.0515, 0.3574, 0.3199], ["Sc", 0.7133, 0.6805, 0.6158], ["O", 0.3514, 0.7852, 0.8562], ["Y", 0.8519, 0.9811, 0.549], ["Sc", 0.8797, 0.9365, 0.6758], ["O", 0.2217, 0.9809, 0.5528], ["O", 0.5095, 0.0973, 0.2611], ["O", 0.3431, 0.4631, 0.4903], ["Sc", 0.531, 0.6606, 0.473], ["O", 0.0959, 0.145, 0.307], ["O", 0.3377, 0.2883, 0.2392], ["O", 0.029, 0.6398, 0.8829], ["O", 0.24, 0.543, 0.8121], ["Y", 0.4023, 0.453, 0.5788], ["O", 0.6444, 0.8701, 0.8252], ["O", 0.6731, 0.402, 0.7854], ["O", 0.8237, 0.2342, 0.7764], ["O", 0.5542, 0.0869, 0.8299], ["Sc", 0.8132, 0.3882, 0.7359], ["O", 0.9757, 0.7772, 0.3721], ["O", 0.941, 0.5168, 0.3486], ["Sc", 0.5471, 0.2458, 0.8322], ["O", 0.1344, 0.7584, 0.2899], ["O", 0.6026, 0.6254, 0.5445], ["Sc", 0.1596, 0.6635, 0.8175], ["O", 0.5044, 0.7245, 0.3979], ["Sc", 0.663, 0.0325, 0.7842], ["O", 0.2068, 0.6199, 0.3824], ["O", 0.8149, 0.9929, 0.7413], ["Sc", 0.845, 0.3443, 0.3068], ["O", 0.1683, 0.2267, 0.4259], ["O", 0.6471, 0.3925, 0.6802], ["O", 0.4707, 0.6238, 0.7495], ["O", 0.3281, 0.0985, 0.3441], ["O", 0.7013, 0.6729, 0.3108], ["Y", 0.3383, 0.8655, 0.5465], ["O", 0.7859, 0.2465, 0.6741], ["Sc", 0.8786, 0.2822, 0.5055], ["O", 0.9643, 0.4952, 0.2482], ["Y", 0.4955, 0.6314, 0.3221], ["Y", 0.1029, 0.9603, 0.32], ["Y", 0.6591, 0.0528, 0.6329], ["O", 0.2828, 0.6664, 0.695], ["O", 0.117, 0.2334, 0.7553], ["O", 0.5388, 0.9448, 0.7175], ["Sc", 0.2214, 0.3394, 0.2933], ["Sc", 0.7932, 0.8688, 0.296], ["Sc", 0.1379, 0.5614, 0.3074], ["O", 0.4848, 0.0314, 0.4915], ["O", 0.8293, 0.1625, 0.4376], ["O", 0.4368, 0.8685, 0.6204], ["Sc", 0.2283, 0.15, 0.743], ["O", 0.6999, 0.8591, 0.6246], ["Sc", 0.7703, 0.8131, 0.7879], ["Y", 0.5854, 0.5136, 0.7342], ["O", 0.6453, 0.6226, 0.8203], ["Y", 0.0105, 0.7745, 0.5444], ["O", 0.0655, 0.9789, 0.7041], ["Y", 0.9794, 0.1779, 0.3762], ["O", 0.5716, 0.5243, 0.4374], ["O", 0.0045, 0.4523, 0.4649], ["O", 0.5284, 0.5717, 0.649], ["O", 0.7215, 0.3313, 0.5164], ["O", 0.8847, 0.6716, 0.4714], ["O", 0.9181, 0.7818, 0.8054], ["Y", 0.7813, 0.3934, 0.6127], ["Y", 0.0303, 0.6361, 0.4197], ["Sc", 0.3274, 0.8798, 0.6985], ["O", 0.9556, 0.5602, 0.7823], ["O", 0.3377, 0.1499, 0.8122], ["Sc", 0.9358, 0.2049, 0.722], ["Y", 0.4961, 0.745, 0.6752], ["Sc", 0.5878, 0.0046, 0.3107], ["O", 0.3926, 0.3983, 0.3411], ["O", 0.8179, 0.5988, 0.5797], ["O", 0.4964, 0.968, 0.3847], ["Y", 0.4648, 0.6759, 0.833], ["O", 0.6971, 0.3898, 0.2965], ["O", 0.9446, 0.8801, 0.6032], ["Sc", 0.1667, 0.9953, 0.6323], ["Sc", 0.8736, 0.8298, 0.4307], ["Sc", 0.5277, 0.202, 0.5322], ["O", 0.1413, 0.6779, 0.5497], ["O", 0.2352, 0.4903, 0.592], ["O", 0.1512, 0.8112, 0.6494], ["O", 0.9191, 0.1119, 0.6403], ["O", 0.7263, 0.0755, 0.5427], ["Y", 0.8207, 0.5776, 0.8422], ["O", 0.721, 0.8494, 0.4754], ["Y", 0.6465, 0.993, 0.4576], ["Sc", 0.0688, 0.2882, 0.6074], ["O", 0.6587, 0.3832, 0.8927], ["O", 0.7779, 0.7289, 0.7057], ["Y", 0.9982, 0.7406, 0.726], ["O", 0.2283, 0.2245, 0.5985], ["O", 0.0145, 0.1988, 0.531], ["H", 0.2828, 0.2148, 0.2149], ["H", 0.1582, 0.777, 0.2519], ["H", 0.553, 0.1205, 0.2261], ["H", 0.9718, 0.4766, 0.2107], ["H", 0.6893, 0.3504, 0.9223], ["H", 0.0718, 0.6991, 0.9132], ["H", 0.3096, 0.0559, 0.8193], ["H", 0.4033, 0.8833, 0.855]]}, "definitions": "The barrier for holes is the channel's valence edge less the insulator's, and that for electrons is the insulator's conduction edge less the channel's. By our own rule, the glass's valence edge passes over one filled level for every 20 anions, which in oxides usually puts it 0.2 to 0.7 eV under the highest, and with nitrogen can put it further. Its conduction edge passes over up to as many empty levels that are spread over fewer than ten atoms.", "run_times": ["r²SCAN and HSE06 on the channel in our DFT code, 2 runs (3 to 12 atoms): 24 to 45 s each on 16 vCPUs (AMD EPYC, Intel Xeon).", "melt, quench and vibrations of the glass with PET-MAD, 6 runs (100 atoms): 1,968 to 2,043 s each on 4 vCPUs (AMD EPYC).", "r²SCAN relaxation of the glass in our DFT code, 6 runs (100 atoms): 74 to 296 s each on 16 vCPUs (AMD EPYC).", "levels of the glass in our DFT code, once with HSE06 and twice with dielectric-dependent PBE0, 6 runs (100 atoms): 212 to 437 s each on 16 vCPUs (AMD EPYC, Intel Xeon).", "melt and quench of the film with PET-MAD, 16 runs (132 atoms): 1,889 to 3,688 s each on 4 vCPUs (AMD EPYC).", "relaxation of the sheet on the film with PET-MAD and D3, 16 runs (168 atoms): 453 to 972 s each on 4 vCPUs (AMD EPYC).", "r²SCAN+rVV10 relaxation of the stack in our DFT code, 16 runs (168 atoms): 81 to 257 s each on 16 vCPUs (AMD EPYC, Intel Xeon)."]}